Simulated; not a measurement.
{"formula": "WFe4Pt", "space_group": "F-43m", "property": "surface energy and work function", "of": {"face": "(1 0 0)", "termination": "half a plane of Pt, with 2 Fe at 0.84 Å beneath it as cut"}, "method": {"name": "r²SCAN on a slab", "program": "dft", "known_error": "In our r²SCAN tests on four faces of Fe and Ni, work functions were 0.25 to 1.0 eV too low, and Fe's mean surface energy matched measurement; other magnets' are untested."}, "notes": ["The slab was started in the crystal's magnetic order, and no other was tried at the face.", "The surface stress is rough: in our test on one face of a metal, it went from 0.8 to 1.9 N/m with the mesh and the thickness.", "The moments are sizes, for each element's outermost atoms, however deep those lie. Each is within a sphere whose radius is about 0.4 of its atom's shortest bond, so a change in that bond at the face changes the value by that alone.", "The cut leaves half of one plane on each side, and a face that ends in a whole plane can have very different values.", "The cut breaks 26.5 Fe–Pt (2.79 Å), 17.7 Fe–Fe (2.36 Å), 17.7 W–Fe (2.79 Å) and 8.8 W–Pt (2.91 Å) bonds per nm², for the two new faces together.", "The slab is bare and stoichiometric. A learned potential (PET-OMat) chose its cut and starting positions, from which r²SCAN relaxed it. A reconstruction may have been missed, and no other thickness was tried.", "The values leave out spin–orbit coupling.", "The remaining notes are on the crystal's structure and ground state.", "r²SCAN puts the magnetic metals Cr, Fe and Co too low in energy beside many of their compounds, so one that has been made can seem unstable, most of all where that element is among its competing phases.", "The magnetic orders were compared without spin–orbit coupling, which is strong on W, and can change which is lowest.", "r²SCAN can give a metal moments that are too large, or that the real one lacks, and can choose the wrong order."], "structure": {"cell": {"a": 6.724}, "sites": [["W", "4a", 0, 0, 0], ["Fe", "16e", 0.6258, 0.6258, 0.6258], ["Pt", "4c", 0.25, 0.25, 0.25]], "relaxed_in": "r²SCAN", "starting_structure": "a calculated one from the Alexandria database", "slab": {"atoms": 48, "thickness_A": 13.4, "surface_cell": {"a": 6.72, "b": 6.72, "gamma": 90.0}}}, "values": {"surface_energy_J_per_m2": 2.65, "work_function_eV": 4.58, "tensile_surface_stress_averaged_over_directions_N_per_m": 1.7, "outer_atoms_move_out_from_slab_middle_A": {"Pt": -0.36}, "moment_within_spheres_of_topmost_atoms_μB": {"Fe": 3.0, "W": 0.96}, "their_moment_within_spheres_in_the_crystal_μB": {"Fe": 2.54, "W": 1.02}}, "ground_state": {"method": "r²SCAN", "program": "dft", "energy_above_hull_meV_per_atom": 148, "magnetic_order": "ferrimagnetic"}, "notes_on_the_results": {"notes": ["Another cut of this face gives 2.66 J/m², as the mean of its two sides.", "Another cut of this face gives 2.51 J/m², as the mean of its two sides."]}, "run_times": {"this_property": ["The learned potential PET-OMat, first guess at the structure, which DFT may not use (6 atoms): 10 s on 4 vCPUs (AMD EPYC).", "The learned potential PET-OMat, screening and relaxations of candidate slabs, 3 runs (at most 96 atoms): from 48 s (1 face) to 1.9 min (7 faces) on 16 vCPUs, summing to 3.7 min.", "r²SCAN relaxation in a fixed cell, 7 runs (spin-polarised, cell with vacuum): from 47 s (18 atoms, 64 k-points, 5 steps) to 6.8 min (48 atoms, 32 k-points, 6 steps) on 16 vCPUs, summing to 21 min.", "r²SCAN single point, 11 runs (spin-polarised): from 20 s (18 atoms, 144 k-points, cell with vacuum) to 11 min (60 atoms, 54 k-points, cell with vacuum) on 16 vCPUs, summing to 45 min.", "r²SCAN single point, 3 runs (6 atoms, spin-polarised): from 4.6 min (2,448 k-points) to 8.4 min (3,024 k-points) on 4 vCPUs (Intel Xeon), summing to 18 min.", "Together these used 20 vCPU-hours.", "These runs were for 7 cuts of its faces together."]}}